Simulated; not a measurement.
{"subject": "3C-SiC with S on 1.56% of the Si sites (7.6×10²⁰ cm⁻³)", "series": ["Dopants on 1.56% of the Si sites of 3C-SiC (7.6×10²⁰ cm⁻³)", "S on Si in 3C-SiC"], "host": {"name": "3C-SiC", "space_group": "F-43m", "conventional_vectors_ang": {"a": [4.357, 0.0, 0.0], "b": [0.0, 0.0, 4.357], "c": [0.0, -4.357, 0.0]}, "about": "Its lattice was relaxed beforehand in our DFT code, with r²SCAN.", "conduction_edge_at": "X", "valence_edge_at": "Γ"}, "cell": {"about": "One neutral dopant in a periodic cell with the undoped lattice, so the dopants form an ordered array, all of them substitutional, with no pairs, clusters or compensating defects. It doesn't show whether so much can be dissolved, or how much of it would be active in a real sample. In particular, one neutral dopant can't form a negative DX centre by taking another's electron.", "formula": "Si63C64S", "nearest_dopants_apart_ang": 12.3, "vectors_ang": [[0.0, 8.713, 8.713], [8.713, 0.0, 8.713], [8.713, 8.713, 0.0]]}, "structure": {"method": "r²SCAN in VASP 6.6.1 (our patched build), on a k-mesh of 3×3×3, through Γ, with our own optimiser. PBEsol first relaxed 6 starts with no symmetry in a cell of 64 atoms: the dopant on its site, with its neighbours moved out or in, with a bond broken in either of two ways, and shaken. r²SCAN then relaxed the lowest few there, each with the symmetry that it nearly had, and the best once more with no symmetry and a bond stretched. The lowest, and up to three others that might be lower at this concentration, were then relaxed in this cell. A form with less symmetry is taken only if it's lower by about 0.03 eV. In r²SCAN, a dopant whose valence differs from the replaced atom's began with a moment, and unless one is given lost it, or was lower without it. A hybrid's own relaxation, which wasn't run, might trap a carrier that this leaves free.", "known_error": "The search can miss a lower form for a dopant with two or more spare electrons. ", "site": "Si site, beside 4 C", "point_group": "-43m", "keeps_the_site's_symmetry": true, "dopant's_move_ang": 0.0, "bonds_ang": ["C 1.819", "C 1.819", "C 1.819", "C 1.819"], "the_replaced_atom's_bonds_ang": ["C 1.887", "C 1.887", "C 1.887", "C 1.887"], "atoms_near_the_dopant_ang": ["S 0.000 0.000 0.000", "C 1.050 -1.050 -1.050", "C 1.050 1.050 1.050", "C -1.050 -1.050 1.050", "C -1.050 1.050 -1.050", "Si 2.192 2.192 -0.033", "Si -2.192 -2.192 -0.033", "Si 2.192 -0.033 2.192", "Si 0.033 -2.192 2.192", "Si -2.192 -0.033 -2.192", "Si 0.033 2.192 -2.192", "Si -0.033 2.192 2.192", "Si -2.192 0.033 2.192", "Si -2.192 2.192 0.033", "Si -0.033 -2.192 -2.192", "Si 2.192 0.033 -2.192", "Si 2.192 -2.192 0.033", "C 3.271 1.090 -1.090", "C -1.090 -3.271 -1.090", "C 3.271 -1.090 1.090", "C 1.090 -3.271 1.090", "C -1.090 -1.090 -3.271", "C 1.090 1.090 -3.271", "C 1.090 -1.090 3.271", "C 1.090 3.271 -1.090", "C -3.271 -1.090 -1.090", "C -1.090 1.090 3.271", "C -1.090 3.271 1.090", "C -3.271 1.090 1.090"], "other_forms": [{"energy_over_it_eV": 0.0, "site": "Si site, beside 4 C", "point_group": "3m", "keeps_the_site's_symmetry": false, "dopant's_move_ang": 0.52, "bonds_ang": ["C 1.807", "C 1.807", "C 1.807", "C 2.511"]}], "notes": ["Another site or form lies close, and the other methods might prefer it."]}, "lattice_strain": {"method": "r²SCAN in VASP 6.6.1 (our patched build): the doped cell's stress, less the undoped cell's and corrected for the plane waves' cutoff and the forces left on its atoms, over the host's stiffness. This is the strain that would free the cell, to first order, averaged over the dopant's orientations. It includes the free carriers' own effect. The bands below are at the undoped lattice, and the gap's further change is the undoped host's under this strain, in r²SCAN.", "known_error": "Against measured lattices, for 17 dopants in Si, Ge, diamond, GaAs, GaSb and two oxides, the median error in the strain over the dopants' density was 0.25 Å³, or 9%, with every sign right, which passed our check. In those oxides, Nb's in SrTiO₃ was 1% too large, and Sn's in In₂O₃ 37% too small. It has no layered host.", "mean_linear_strain_percent": -0.081, "linear_strain_over_the_dopants'_density_ang3": -1.07, "gap's_further_change_eV": -0.002}, "bands": {"method": "Each method is a self-consistent run in VASP 6.6.1 (our patched build) on the structure above, with a Gaussian smearing of 0.08 eV and no spin–orbit coupling. Our own script unfolds its orbitals by projecting them on the host's Bloch states. A doped cell's band edge is where most of the weight of the host's edge state has gone, so the dopant's own states may lie in the gap beyond it. Where the dopant splits degenerate states, an edge or valley is the mean of those that fold onto one k-point of the cell. Changes are from the same cell with no dopant, and an edge's own shift is against the mean potential at the cores of the host's atoms beyond the dopant's neighbours. A share on an atom is that of the weight within all the atoms' spheres. Carriers count as free where over half of their orbital (or 35%, if that gives a whole number of them) lies on the host's few states nearest the edge, or nearly all on its nearest dozen, and the edge itself holds some. Two filled orbitals that share one such state evenly count as one. The plane waves reach 430 eV, with the PAW files C_GW, S_GW and Si_GW. The undoped host's Fermi surface for that many carriers comes from fine k-meshes of its primitive cell, in the same method, at 0 K, and gives the rigid bands' values. The unfolded band's shift and slope at 2 pairs of k-points then give the values with the dopant, and those with the same carriers in a uniform background in its place. Those points lie away from the array's Bragg planes, on HSE06's surface for the nearest of 0.5, 1, 2 or 3 carriers in the cell. An ordered array also slows an orbital just by mixing in the host's states that it folds nearby, as a random alloy wouldn't. So the slope is divided by that which the same mixture of up to 14 of the nearest would have in the rigid bands. The Fermi level and the edges keep the array's repulsion between those states, except among nearly level ones, whose mean is taken. The optical mass is ne²/ε₀ωp², with ωp unscreened, so a measured plasma edge lies lower by about √ε∞. It has no enhancement by phonons. None of these functionals has the carriers' dynamical screening, which narrows a real doped crystal's gap, and only the hybrid has part of their exchange.", "known_error": "The masses missed our check against measured plasma energies: for 10 pairs of host and dopant, HSE06's median error was 32%, and the meta-GGAs' 19 to 34%. In HSE06, Mo in In₂O₃ got no mass, and counts as a miss. P in Ge was within 1%, Sn in In₂O₃ about 10% too light, C in GaAs 45% too heavy, and Nb in SrTiO₃ 65% too light. Two labs' masses for Al in ZnO themselves differ by a factor of 1.8. The rise of the absorption edge, or of the Fermi level over the valence edge, missed our check: for 10 donors in oxides and GaN, HSE06's was always above the measured one, by a median of 0.24 eV, or 82%, and the meta-GGAs' by 0.23 to 0.29 eV. It had the right order in 39 of the 41 pairs of one lab's samples that differ by over 0.05 eV. The gap's narrowing by carriers missed our check: for Si in β-Ga₂O₃ and Zn in GaAs, HSE06 gave only about 12% of that inferred from measurements, and the meta-GGAs about 5%. In our tests on F in ZnO and Al in Si, a cutoff of 620 eV with finer grids moved the meta-GGAs' change of gap, Fermi level and mass by at most 1%. For Al in 54 atoms of Si, a finer k-mesh moved HSE06's by 3%, 1% and under 1%. The array's shape matters. For 147 dopants in two shapes of cell, scaled to one concentration, r²SCAN's change of gap differed by a median of 0.012 eV (28% of it), and for one in ten by over 0.04 eV, or more than its own size. Between two shapes of cell, for 120 donors and acceptors in r²SCAN, the dopant's effect on the Fermi level differed by a median of 0.006 eV (2% of its depth), and for one in ten by over 0.04 eV (9%). Its effect on the mass differed by under 4% of the mass for nine in ten.", "HSE06, a screened hybrid": {"k_mesh": "2×2×2, through Γ", "spin": "It was run without spin.", "outcome": "Each dopant gives 2 free electrons to the host's conduction band, or 1.5×10²¹ cm⁻³.", "undoped_gap_eV": 2.223, "gap_change_eV": -0.097, "conduction_edge": {"shift_eV": -0.131, "weight_kept_percent": 97, "on_the_dopant_percent": 4.8}, "valence_edge": {"shift_eV": -0.034, "weight_kept_percent": 97, "on_the_dopant_percent": 0.2}, "free_electrons": {"with_the_dopant": {"fermi_level_above_the_conduction_edge_eV": 0.614, "fermi_level_above_the_valence_edge_eV": 2.74, "optical_mass_in_electron_masses": 0.373, "unscreened_plasma_energy_eV": 2.36}, "undoped_in_a_uniform_background": {"gap_change_eV": -0.058, "fermi_level_above_the_conduction_edge_eV": 0.668, "optical_mass_in_electron_masses": 0.357, "unscreened_plasma_energy_eV": 2.42}, "undoped_with_rigid_bands": {"fermi_level_above_the_conduction_edge_eV": 0.658, "optical_mass_in_electron_masses": 0.362, "unscreened_plasma_energy_eV": 2.4, "states_at_the_fermi_level_per_eV_cm3": 3.9e+21}}, "band_at_the_fermi_surface": {"slope_over_the_undoped_band's": 0.97, "at_each_pair_of_k_points": [0.97, 0.97], "with_only_the_seven_nearest_put_down_to_the_array": 0.96, "with_the_array's_own_slowing": 0.89, "weight_kept_percent": 88, "on_the_dopant_percent": 8.6, "mostly_in_its_shell": "p", "on_the_replaced_atom_when_undoped_percent": 1.1}}, "r²SCAN, a meta-GGA": {"k_mesh": "6×6×6, through Γ", "spin": "It was run without spin.", "outcome": "Each dopant gives 2 free electrons to the host's conduction band, or 1.5×10²¹ cm⁻³.", "undoped_gap_eV": 1.72, "gap_change_eV": -0.07, "conduction_edge": {"shift_eV": -0.102, "weight_kept_percent": 97, "on_the_dopant_percent": 5.6}, "valence_edge": {"shift_eV": -0.032, "weight_kept_percent": 96, "on_the_dopant_percent": 0.2}, "free_electrons": {"with_the_dopant": {"fermi_level_above_the_conduction_edge_eV": 0.576, "fermi_level_above_the_valence_edge_eV": 2.227, "optical_mass_in_electron_masses": 0.395, "unscreened_plasma_energy_eV": 2.3}, "undoped_in_a_uniform_background": {"gap_change_eV": -0.013, "fermi_level_above_the_conduction_edge_eV": 0.644, "optical_mass_in_electron_masses": 0.37, "unscreened_plasma_energy_eV": 2.37}, "undoped_with_rigid_bands": {"fermi_level_above_the_conduction_edge_eV": 0.643, "optical_mass_in_electron_masses": 0.371, "unscreened_plasma_energy_eV": 2.37, "states_at_the_fermi_level_per_eV_cm3": 4e+21}, "rigid_bands'_change_with_spin_orbit_coupling": {"fermi_level's_depth_eV": 0.0, "optical_mass_percent": 0}}, "band_at_the_fermi_surface": {"slope_over_the_undoped_band's": 0.94, "at_each_pair_of_k_points": [0.94, 0.94], "with_only_the_seven_nearest_put_down_to_the_array": 0.93, "with_the_array's_own_slowing": 0.85, "weight_kept_percent": 84, "on_the_dopant_percent": 11.0, "mostly_in_its_shell": "p", "on_the_replaced_atom_when_undoped_percent": 1.1}}, "TASK, a meta-GGA made for band gaps": {"k_mesh": "6×6×6, through Γ", "spin": "It was run without spin.", "outcome": "Each dopant gives 2 free electrons to the host's conduction band, or 1.5×10²¹ cm⁻³.", "undoped_gap_eV": 1.99, "gap_change_eV": -0.102, "conduction_edge": {"shift_eV": -0.137, "weight_kept_percent": 96, "on_the_dopant_percent": 5.9}, "valence_edge": {"shift_eV": -0.034, "weight_kept_percent": 97, "on_the_dopant_percent": 0.2}, "free_electrons": {"with_the_dopant": {"fermi_level_above_the_conduction_edge_eV": 0.617, "fermi_level_above_the_valence_edge_eV": 2.504, "optical_mass_in_electron_masses": 0.371, "unscreened_plasma_energy_eV": 2.37}, "undoped_in_a_uniform_background": {"gap_change_eV": -0.045, "fermi_level_above_the_conduction_edge_eV": 0.691, "optical_mass_in_electron_masses": 0.346, "unscreened_plasma_energy_eV": 2.46}, "undoped_with_rigid_bands": {"fermi_level_above_the_conduction_edge_eV": 0.688, "optical_mass_in_electron_masses": 0.347, "unscreened_plasma_energy_eV": 2.45, "states_at_the_fermi_level_per_eV_cm3": 3.7e+21}}, "band_at_the_fermi_surface": {"slope_over_the_undoped_band's": 0.94, "at_each_pair_of_k_points": [0.93, 0.94], "with_only_the_seven_nearest_put_down_to_the_array": 0.93, "with_the_array's_own_slowing": 0.84, "weight_kept_percent": 83, "on_the_dopant_percent": 12.0, "mostly_in_its_shell": "p", "on_the_replaced_atom_when_undoped_percent": 1.1}}, "LAK, a meta-GGA made for gaps and bonding": {"k_mesh": "6×6×6, through Γ", "spin": "It was run without spin.", "outcome": "Each dopant gives 2 free electrons to the host's conduction band, or 1.5×10²¹ cm⁻³.", "undoped_gap_eV": 2.134, "gap_change_eV": -0.107, "conduction_edge": {"shift_eV": -0.139, "weight_kept_percent": 96, "on_the_dopant_percent": 6.3}, "valence_edge": {"shift_eV": -0.032, "weight_kept_percent": 96, "on_the_dopant_percent": 0.2}, "free_electrons": {"with_the_dopant": {"fermi_level_above_the_conduction_edge_eV": 0.555, "fermi_level_above_the_valence_edge_eV": 2.582, "optical_mass_in_electron_masses": 0.405, "unscreened_plasma_energy_eV": 2.27}, "undoped_in_a_uniform_background": {"gap_change_eV": -0.051, "fermi_level_above_the_conduction_edge_eV": 0.631, "optical_mass_in_electron_masses": 0.376, "unscreened_plasma_energy_eV": 2.35}, "undoped_with_rigid_bands": {"fermi_level_above_the_conduction_edge_eV": 0.627, "optical_mass_in_electron_masses": 0.379, "unscreened_plasma_energy_eV": 2.35, "states_at_the_fermi_level_per_eV_cm3": 4e+21}}, "band_at_the_fermi_surface": {"slope_over_the_undoped_band's": 0.93, "at_each_pair_of_k_points": [0.93, 0.94], "with_only_the_seven_nearest_put_down_to_the_array": 0.93, "with_the_array's_own_slowing": 0.83, "weight_kept_percent": 81, "on_the_dopant_percent": 12.0, "mostly_in_its_shell": "p", "on_the_replaced_atom_when_undoped_percent": 1.2}}, "agreement": "The methods agree on the number of free carriers. At the undoped lattice the gap narrows in HSE06, r²SCAN, TASK and LAK. Against the rigid bands', the optical mass changes by no more than 8% in HSE06, r²SCAN, TASK and LAK."}, "run_times": ["PBEsol relaxation of a doped cell in VASP, 6 runs (64 atoms): 177 to 295 s each on 8 vCPUs (AMD EPYC).", "r²SCAN relaxation of a doped cell in VASP, 5 runs (64 to 128 atoms): 372 to 1,383 s each on 16 vCPUs (AMD EPYC, Intel Xeon).", "r²SCAN relaxation of a doped cell in VASP (128 atoms): 964 s on 32 vCPUs (AMD EPYC).", "r²SCAN bands of the doped cell in VASP (128 atoms): 1,061 s on 32 vCPUs (AMD EPYC).", "r²SCAN stress of the doped cell in VASP (128 atoms): 1,791 s on 32 vCPUs (AMD EPYC).", "r²SCAN stress of the undoped cell in VASP (128 atoms): 2,043 s on 32 vCPUs (AMD EPYC).", "r²SCAN bands of the undoped cell in VASP (128 atoms): 1,684 s on 32 vCPUs (AMD EPYC).", "r²SCAN bands of the undoped cell with carriers in a uniform background in VASP (128 atoms): 958 s on 32 vCPUs (AMD EPYC).", "TASK bands of the doped cell in VASP (128 atoms): 986 s on 32 vCPUs (AMD EPYC).", "TASK bands of the undoped cell in VASP (128 atoms): 1,310 s on 32 vCPUs (AMD EPYC).", "TASK bands of the undoped cell with carriers in a uniform background in VASP (128 atoms): 1,261 s on 32 vCPUs (AMD EPYC).", "LAK bands of the doped cell in VASP (128 atoms): 1,152 s on 32 vCPUs (Intel Xeon).", "LAK bands of the undoped cell in VASP (128 atoms): 1,789 s on 32 vCPUs (AMD EPYC).", "LAK bands of the undoped cell with carriers in a uniform background in VASP (128 atoms): 1,531 s on 32 vCPUs (AMD EPYC).", "HSE06 bands of the doped cell in VASP (128 atoms): 9,160 s on 32 vCPUs (Intel Xeon).", "HSE06 bands of the undoped cell in VASP (128 atoms): 8,058 s on 32 vCPUs (Intel Xeon).", "HSE06 bands of the undoped cell with carriers in a uniform background in VASP (128 atoms): 10,829 s on 32 vCPUs (AMD EPYC)."]}